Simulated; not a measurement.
{"material": "amorphous Nb₀.₇Zr₀.₃O₂.₃₅ on GaN", "family": "amorphous insulators on GaN and silicon carbide", "design": {"channel": "GaN", "host": "Nb", "guest": "Zr", "share": 0.3, "nitrogen": 0}, "what": "one cell of amorphous Nb₀.₇Zr₀.₃O₂.₃₅", "formula": "Nb20Zr9O68", "method": "Quenched from the melt with the learned potential PET-MAD, which also gave the vibrations, and relaxed with its cell in r²SCAN (our DFT code). The gap with vibrations is from one snapshot, so its difference from the gap at rest is noisy. A gap is at Γ. It passes over one filled level for every 20 anions, and up to as many empty ones that are spread over fewer than ten atoms. Our DFT code is version 0.2.0, and VASP is version 6.6.1, in our patched build r10. PET-MAD gives forces in two ways, as the gradient of its energy and by a quicker direct prediction, which needn't agree with it. This cell was quenched with the gradient, and the glasses in the method's own check against measurements with the direct forces. The optical permittivity is from r²SCAN in VASP.", "check_against_measurements": {"summary": "Barriers for holes were compared with 18 photoemission values from three groups, mostly of simple oxides on GaN. A change of insulator within one group's values was 0.63 eV off, against 1.03 eV for predicting no change, but among the metal oxides alone it was hardly better than predicting no change. Barriers for electrons failed the same check (1.6 eV off, no better than no change), and oxynitrides, the interface's own dipole and the other properties are unchecked.", "properties": {"barrier for holes": {"bar": "missed, with an error in a change of 0.63 eV, where 0.5 was allowed and predicting no change gives 1.03", "least_change_taken_as_resolved": "0.65 eV"}}, "failed": {"barrier for electrons": "an error in a change of 1.63 eV, against a bar of 0.50 and 1.60 for predicting no change"}}, "known_limit": "Against 12 measured cases on GaN and SiC, ten of this method's conduction edges were within about 0.8 eV, as often high as low. MgO's was about 3 eV too low, and that of an oxide of Al and Ti 1.5 eV too high. So a change in the barrier for electrons between insulators was no better than predicting none.", "caveats": ["By our own rule, a cell is partly crystallised if its cations' strongest Bragg peak is over half a perfect crystal's. Glassy ones have 0.15 to 0.4 of it, and some lie between.", "The hybrid's gaps of these glasses can miss those of real films by about 2 eV either way. Silica's is 9.9 eV against a measured 8.9 (Afanas'ev and Stesmans, 2000), and MgO's barriers on GaN are 2.3 eV for holes and 0.1 for electrons, against a measured 1.2 and 2.8 (Supardan and colleagues, 2019)."], "quench_ps": 14.1, "partly_crystallised": false, "density_g_cm3": 4.161, "optical_permittivity_zz": 4.06, "gap_ev": {"r2scan": 3.812, "hse06": 4.849, "dielectric_dependent_pbe0": 5.581, "dielectric_dependent_pbe0_with_vibrations": 5.219}, "cations": {"Nb": {"anions_around": 5.4, "median_bond_angstrom": 1.954}, "Zr": {"anions_around": 5.889, "median_bond_angstrom": 2.096}}, "largest_force_left_ev_angstrom": 0.05, "structure_from_learned_potential": {"lattice_angstrom": [[11.484, 0.0, 0.0], [0.0, 11.484, 0.0], [0.0, 0.0, 11.484]], "sites_fractional": [["O", 0.1053, 0.8749, 0.1968], ["Nb", 0.8867, 0.3352, 0.344], ["O", 0.8957, 0.6378, 0.7977], ["O", 0.1872, 0.367, 0.9118], ["Nb", 0.726, 0.2944, 0.0561], ["O", 0.3882, 0.6933, 0.3693], ["O", 0.1353, 0.1793, 0.1031], ["O", 0.8473, 0.8207, 0.6303], ["O", 0.6065, 0.5256, 0.4585], ["O", 0.5635, 0.7675, 0.5083], ["O", 0.3582, 0.1123, 0.1314], ["O", 0.3754, 0.9188, 0.55], ["O", 0.9201, 0.9113, 0.3912], ["O", 0.0543, 0.3562, 0.388], ["Nb", 0.165, 0.6783, 0.7728], ["Nb", 0.2248, 0.8641, 0.5831], ["O", 0.5537, 0.0542, 0.0022], ["O", 0.5581, 0.2929, 0.3795], ["Nb", 0.2032, 0.3014, 0.4828], ["O", 0.4482, 0.7948, 0.1596], ["O", 0.7008, 0.6079, 0.9344], ["O", 0.4866, 0.2206, 0.8284], ["Zr", 0.9927, 0.0627, 0.438], ["Nb", 0.3609, 0.76, 0.0044], ["Nb", 0.4783, 0.9695, 0.1435], ["O", 0.8093, 0.3546, 0.1987], ["O", 0.5402, 0.5761, 0.2196], ["O", 0.2125, 0.9453, 0.7389], ["O", 0.773, 0.8442, 0.8641], ["O", 0.2127, 0.4742, 0.4688], ["O", 0.6392, 0.8771, 0.0831], ["O", 0.0765, 0.9503, 0.5526], ["Zr", 0.1904, 0.3378, 0.0833], ["Nb", 0.6174, 0.3701, 0.5007], ["O", 0.9279, 0.5094, 0.3051], ["O", 0.4675, 0.9866, 0.7572], ["Zr", 0.4424, 0.2353, 0.242], ["O", 0.6881, 0.3386, 0.8953], ["O", 0.7797, 0.1463, 0.0462], ["Zr", 0.8153, 0.4901, 0.8399], ["O", 0.7746, 0.6042, 0.1539], ["O", 0.157, 0.624, 0.2786], ["O", 0.1362, 0.5273, 0.7522], ["O", 0.9817, 0.9556, 0.8134], ["O", 0.6389, 0.9911, 0.5921], ["Zr", 0.7416, 0.9764, 0.9799], ["O", 0.0636, 0.7687, 0.6713], ["O", 0.8723, 0.0989, 0.5799], ["O", 0.3179, 0.9398, 0.2348], ["O", 0.068, 0.7589, 0.8964], ["Zr", 0.2648, 0.7698, 0.2768], ["Nb", 0.1073, 0.3473, 0.7744], ["Zr", 0.974, 0.8034, 0.5072], ["O", 0.0615, 0.4318, 0.1376], ["O", 0.8569, 0.4317, 0.0047], ["O", 0.2771, 0.1118, 0.8872], ["O", 0.7874, 0.3608, 0.4668], ["Nb", 0.5566, 0.3548, 0.7715], ["Zr", 0.6289, 0.6929, 0.1182], ["O", 0.3026, 0.6895, 0.8677], ["Nb", 0.9135, 0.5251, 0.136], ["O", 0.6462, 0.7551, 0.291], ["Nb", 0.1889, 0.0353, 0.1687], ["Nb", 0.0356, 0.8205, 0.0575], ["O", 0.9889, 0.6646, 0.0946], ["Nb", 0.7376, 0.1033, 0.6613], ["Nb", 0.4321, 0.0709, 0.8823], ["O", 0.469, 0.4699, 0.8366], ["Nb", 0.1249, 0.0329, 0.8418], ["Nb", 0.9049, 0.8023, 0.7798], ["Nb", 0.5246, 0.8723, 0.6171], ["O", 0.7405, 0.0697, 0.8171], ["O", 0.3377, 0.3505, 0.1705], ["O", 0.8977, 0.8993, 0.0507], ["O", 0.8974, 0.1783, 0.3381], ["Nb", 0.0857, 0.5363, 0.387], ["O", 0.0016, 0.6303, 0.4843], ["O", 0.6741, 0.2548, 0.6432], ["Zr", 0.5686, 0.619, 0.8289], ["O", 0.1084, 0.1782, 0.5134], ["O", 0.1782, 0.803, 0.4336], ["O", 0.1314, 0.9689, 0.0035], ["O", 0.0743, 0.1824, 0.7963], ["Nb", 0.5466, 0.6543, 0.3628], ["O", 0.2147, 0.326, 0.6493], ["O", 0.9497, 0.3893, 0.7713], ["O", 0.3795, 0.9198, 0.9814], ["O", 0.1216, 0.0708, 0.3053], ["O", 0.4967, 0.373, 0.6158], ["O", 0.2334, 0.7291, 0.0947], ["O", 0.5848, 0.2845, 0.1269], ["O", 0.2734, 0.7219, 0.6485], ["O", 0.5435, 0.767, 0.7411], ["O", 0.6708, 0.4958, 0.7328], ["O", 0.4976, 0.6655, 0.9881], ["O", 0.5337, 0.0615, 0.2568], ["O", 0.3226, 0.2459, 0.3907]]}, "structure_after_r2scan": {"lattice_angstrom": [[11.243, 0.025, 0.404], [0.025, 11.566, -0.089], [0.404, -0.089, 11.577]], "sites_fractional": [["O", 0.0962, 0.8797, 0.2015], ["Nb", 0.8849, 0.3256, 0.3375], ["O", 0.9104, 0.6399, 0.8015], ["O", 0.2009, 0.3666, 0.9054], ["Nb", 0.7423, 0.2932, 0.0469], ["O", 0.3784, 0.6981, 0.3715], ["O", 0.1329, 0.183, 0.107], ["O", 0.8539, 0.8229, 0.6445], ["O", 0.5913, 0.5207, 0.4512], ["O", 0.5547, 0.7593, 0.5092], ["O", 0.3605, 0.1112, 0.1239], ["O", 0.3777, 0.9327, 0.5479], ["O", 0.9192, 0.9073, 0.4031], ["O", 0.0505, 0.3528, 0.3736], ["Nb", 0.1762, 0.6836, 0.7716], ["Nb", 0.2256, 0.8742, 0.5828], ["O", 0.5609, 0.0525, 0.0033], ["O", 0.5474, 0.2895, 0.3818], ["Nb", 0.1942, 0.3017, 0.4743], ["O", 0.4357, 0.7889, 0.1588], ["O", 0.7034, 0.605, 0.9337], ["O", 0.491, 0.2246, 0.8445], ["Zr", 0.9872, 0.0614, 0.4433], ["Nb", 0.3601, 0.7621, 0.0008], ["Nb", 0.4781, 0.9657, 0.1443], ["O", 0.8251, 0.3448, 0.1895], ["O", 0.5305, 0.5745, 0.2171], ["O", 0.2076, 0.9578, 0.7377], ["O", 0.7676, 0.8347, 0.8736], ["O", 0.1995, 0.471, 0.4612], ["O", 0.6317, 0.8749, 0.0853], ["O", 0.0742, 0.9575, 0.5568], ["Zr", 0.2008, 0.3355, 0.0754], ["Nb", 0.6067, 0.3697, 0.4981], ["O", 0.9198, 0.5075, 0.3032], ["O", 0.4682, 0.9917, 0.7622], ["Zr", 0.446, 0.2342, 0.236], ["O", 0.7001, 0.339, 0.8919], ["O", 0.7962, 0.1458, 0.0292], ["Zr", 0.825, 0.4921, 0.8389], ["O", 0.7672, 0.59, 0.149], ["O", 0.155, 0.6283, 0.2791], ["O", 0.1565, 0.5314, 0.7523], ["O", 0.9741, 0.9601, 0.8318], ["O", 0.6377, 0.9754, 0.5875], ["Zr", 0.7409, 0.9767, 0.9779], ["O", 0.0758, 0.7717, 0.6704], ["O", 0.8648, 0.0958, 0.5862], ["O", 0.3123, 0.9443, 0.2354], ["O", 0.0749, 0.7645, 0.8969], ["Zr", 0.2622, 0.7733, 0.2733], ["Nb", 0.1227, 0.3512, 0.7707], ["Zr", 0.9811, 0.8029, 0.5113], ["O", 0.0735, 0.4387, 0.1333], ["O", 0.8699, 0.4299, 0.9983], ["O", 0.2751, 0.112, 0.8987], ["O", 0.7797, 0.3607, 0.4637], ["Nb", 0.5656, 0.3531, 0.7768], ["Zr", 0.6255, 0.6869, 0.1151], ["O", 0.3126, 0.6935, 0.8626], ["Nb", 0.9157, 0.5214, 0.1354], ["O", 0.6375, 0.7526, 0.2838], ["Nb", 0.1861, 0.0393, 0.1658], ["Nb", 0.0337, 0.821, 0.0647], ["O", 0.9855, 0.6653, 0.0976], ["Nb", 0.7216, 0.0933, 0.6633], ["Nb", 0.4345, 0.0738, 0.8919], ["O", 0.4754, 0.4712, 0.8451], ["Nb", 0.1206, 0.0405, 0.8502], ["Nb", 0.9106, 0.8041, 0.7889], ["Nb", 0.5168, 0.8648, 0.6199], ["O", 0.7288, 0.0585, 0.8157], ["O", 0.3457, 0.3466, 0.1605], ["O", 0.8912, 0.8941, 0.0576], ["O", 0.888, 0.1704, 0.3432], ["Nb", 0.0753, 0.5343, 0.3795], ["O", 0.9931, 0.6275, 0.4863], ["O", 0.6625, 0.2453, 0.645], ["Zr", 0.5743, 0.6185, 0.8268], ["O", 0.0876, 0.1904, 0.5163], ["O", 0.1765, 0.8065, 0.4381], ["O", 0.1266, 0.9718, 0.0094], ["O", 0.0796, 0.1889, 0.8044], ["Nb", 0.5369, 0.6518, 0.3607], ["O", 0.2239, 0.3228, 0.6372], ["O", 0.9646, 0.3939, 0.7622], ["O", 0.3824, 0.9209, 0.985], ["O", 0.1188, 0.0759, 0.3071], ["O", 0.4958, 0.3787, 0.6292], ["O", 0.2243, 0.7347, 0.0913], ["O", 0.5977, 0.2838, 0.1264], ["O", 0.2935, 0.7413, 0.6504], ["O", 0.5439, 0.7663, 0.7443], ["O", 0.6829, 0.4941, 0.7329], ["O", 0.4968, 0.6644, 0.988], ["O", 0.5306, 0.0616, 0.2526], ["O", 0.314, 0.2391, 0.3773]]}, "run_times": ["r²SCAN and HSE06 on the channel's crystal in our DFT code (4 atoms): 11 s on 16 vCPUs (Intel Xeon).", "melt and quench of the insulator on the channel with PET-MAD, 10 runs (281 atoms): 799 to 6,387 s each on 16 vCPUs (AMD EPYC, Intel Xeon).", "r²SCAN relaxation of the stack in our DFT code, 10 runs (371 atoms): 450 to 1,411 s each on 16 vCPUs (AMD EPYC, Intel Xeon).", "melt, quench and vibrations of the glass with PET-MAD, on its energy's gradient, 6 runs (97 atoms): 2,373 to 2,907 s each on 4 vCPUs (AMD EPYC, Intel Xeon).", "r²SCAN relaxation of the glass in our DFT code, 6 runs (97 atoms): 133 to 528 s each on 16 vCPUs (AMD EPYC, Intel Xeon).", "levels of the glass in our DFT code, once with HSE06 and twice with dielectric-dependent PBE0, 6 runs (97 atoms): 214 to 276 s each on 16 vCPUs (AMD EPYC)."]}